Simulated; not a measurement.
{"formula": "Ta4BC2", "space_group": "Cmcm", "property": "Bader charges", "method": {"name": "r²SCAN, with Bader's analysis of the density", "program": "our DFT code", "known_error": "In our tests on over 100 crystals, our DFT code's and VASP's mean charges of an element differed by 0.01 e in the median, and by about 0.3 e at most, in perchlorates, where our DFT code's match a calculation with all the electrons."}, "notes": ["Sites are numbered by element in the order of the structure's list, and are given only where an element's atoms differ by 0.05 e or more.", "A Bader charge is not an oxidation state: in a salt it's usually smaller, and in an alloy it also counts how the atoms share the space.", "Our own script averages the atoms' charges, and gives any maximum of the density on a bond between two like atoms of a non-metal or metalloid to those atoms.", "Electrons between the atoms, as in an electride, count as an atom's unless the density has a maximum there.", "The values leave out spin–orbit coupling."], "structure": {"cell": {"a": 3.19, "b": 10.175, "c": 10.703}, "sites": [["Ta", "4a", 0, 0, 0], ["Ta", "4c", 0, 0.4427, 0.25], ["Ta", "8f", 0, 0.2752, 0.6171], ["B", "4c", 0, 0.1024, 0.25], ["C", "8f", 0, 0.3611, 0.0649]], "relaxed_in": "r²SCAN", "starting_structure": "a calculated one from the Alexandria database"}, "values": {"mean_charges_e": {"Ta": 1.42, "B": -1.65, "C": -2.02}, "charges_of_unlike_sites_e": {"Ta1": 1.52, "Ta2": 1.36, "Ta3": 1.41}, "mean_basin_volumes_Å3": {"Ta": 12.9, "B": 13.1, "C": 11.1}}, "ground_state": {"method": "r²SCAN", "program": "our DFT code", "energy_above_hull_meV_per_atom": 74, "magnetic_order": "none"}, "run_times": {"this_property": ["Our DFT code, r²SCAN single point with Bader charges (14 atoms, 576 k-points): 19 s on 16 vCPUs (AMD EPYC)."]}}